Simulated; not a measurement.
{"formula": "BaCrF5", "space_group": "C2/c", "property": "relaxed structure and formation energy", "method": {"name": "r²SCAN+U (U = 1 eV on Cr)", "program": "dft", "known_error": "On oxides and halides with a U in our tests, it missed measured formation enthalpies by 0.03 eV per atom and volumes by 1% on average. Its competing phases and elements may have used any of our builds. Put on one zero, their energies agreed within 0.13 meV per atom in nine of ten, but about one magnetic run in fifty ended in another state."}, "notes": ["The hull is built from a list of measured and predicted phases of these elements, in the same method. Most of those were relaxed by a learned potential and then loosely by DFT, which in a few left the potential's cell as it was.", "The energies of the metals with a U, and of O₂, F₂ and Cl₂, each have a shift that is fitted to measured formation enthalpies.", "In our tests on fluorides of Cr and Co, the method favoured the metal's higher valence by about 0.2 eV per metal atom, which bears on the energy above the hull.", "A label such as F1 counts that element's sites, in the structure's order.", "The formation energy is relative to bcc Ba, Cr's fitted energy and F₂'s fitted energy.", "In our tests on five chlorides and bromides, the gap in r²SCAN with a U was up to 1.5 eV too narrow. We have tested no fluoride, whose gap may be several eV too narrow.", "r²SCAN+U can choose the wrong magnetic order, or give one to a crystal that really has none."], "caution": "Some of these results are doubtful; see the notes after them.", "structure": {"cell": {"a": 9.517, "b": 7.082, "c": 7.863, "beta": 112.54}, "sites": [["Ba", "4e", 0, 0.4514, 0.25], ["Cr", "4a", 0, 0, 0], ["F", "4e", 0, 0.0547, 0.25], ["F", "8f", 0.0207, 0.2661, -0.0267], ["F", "8f", 0.2119, 0.0296, 0.6017]], "relaxed_in": "r²SCAN+U (U = 1 eV on Cr)", "before_relaxation": {"source": "a calculated one from the Open Quantum Materials Database", "space_group": "C2/c", "cell": {"a": 8.801, "b": 5.961, "c": 7.889, "beta": 115.35}, "sites": [["Ba", "4e", 0, 0.4923, 0.25], ["Cr", "4a", 0, 0, 0], ["F", "4e", 0, 0.0249, 0.25], ["F", "8f", 0.1325, 0.2636, 0.0525], ["F", "8f", 0.1779, 0.2049, 0.6031]]}}, "values": {"formation_energy_eV_per_atom": -3.52, "energy_above_hull_meV_per_atom": 95, "band_gap_eV": 3.19, "gap_is_direct": true, "least_direct_gap_eV": 3.19, "density_g_per_cm3": 3.86, "volume_Å3_per_atom": 17.48, "magnetic_order": "antiferromagnetic", "kind_of_order_is_decided_in_this_method": true, "net_moment_μB_per_formula_unit": 0.0, "dimensions_of_bonding": 3, "is_polar": false, "nearest_neighbours_Å": {"Cr–F": 1.87, "Ba–F": 2.54}, "neighbours": {"Ba": "7 F at 2.54 to 2.81 Å [distorted BaF₇ pentagonal bipyramid]", "Cr": "6 F (2 at 1.87, 2 at 1.91 and 2 at 2.00 Å) [CrF₆ octahedron]", "F1": "2 Cr at 2.00 Å (158° apart) and 1 Ba at 2.81 Å", "F2": "1 Cr at 1.91 Å and 2 Ba at 2.61 and 2.62 Å", "F3": "1 Cr at 1.87 Å and 1 Ba at 2.54 Å"}, "shortest_distances_of_other_pairs_Å": {"Ba–Cr": 3.75, "Cr–Cr": 3.93, "Ba–Ba": 3.99}, "lowest_mixture_of_other_formulas": [{"formula": "CrF3", "space_group": "R-3c", "share_of_atoms": 0.571, "formation_energy_eV_per_atom": -3.044, "structure_is_from": "the Materials Project"}, {"formula": "BaF2", "space_group": "Fm-3m", "share_of_atoms": 0.429, "formation_energy_eV_per_atom": -4.197, "structure_is_from": "the Materials Project"}], "energy_above_that_mixture_meV_per_atom": 19}, "notes_on_the_results": {"notes": ["DFT reaches this structure both by itself and after a learned potential has taken the relaxation's first steps. No distortion of lower symmetry was looked for, except any that an order of spins or orbitals brings, so the crystal may be unstable against one.", "The crystal's relaxation moved far from the starting structure.", "Through its 7 F, Ba shares edges with 2 Ba and 2 Cr, and corners with 4 Cr. Through its 6 F, Cr shares edges with 2 Ba, and corners with 4 Ba and 2 Cr (Cr–F–Cr 158°).", "The crystal lies 95 meV per atom above another structure of this formula, one from the Materials Project in space group P2_12_12_1. That structure has a formation energy of −3.615 eV per atom and 13.9 Å³ per atom, and is listed with 28 atoms in its primitive cell. On its own mesh of k-points, that structure's gap is 4.1 eV in r²SCAN+U (a full calculation may find another magnetic order, and a gap that differs by about 1 eV). The Materials Project or the COD lists a sample in that space group.", "The relaxed crystal is itself among the listed phases, one built by analogy with a form of CaCrF₅.", "In rougher runs, whose k-points may differ, another magnetic order lies only 2.9 meV per Cr above the one that is given, and has a gap in r²SCAN+U that is about 0.4 eV narrower.", "Occupations of the d shells' natural orbitals, out of 1 for each spin, with U = 1 eV on Cr: Cr, majority 0.98, 0.97, 0.96, 0.26, 0.21 and minority 0.21, 0.17, 0.10, 0.09, 0.07.", "The band gap is direct, at the zone-boundary point k = (1, 0, 0). The valence bands are as high at the zone-boundary point k = (1, 0, −0.5), to within 0.01 eV. Here k is in the reciprocal axes of the conventional cell."]}, "run_times": {"relaxation_and_ground_state": ["The learned potential PET-OMat, first guess at the structure, which DFT may not use (14 atoms): 25 s on 4 vCPUs (AMD EPYC).", "r²SCAN+U single point, 7 runs (14 atoms): from 15 s (45 k-points, light settings) to 24 s (45 k-points, spin-polarised) on 4 vCPUs (Intel Xeon), summing to 2.4 min.", "r²SCAN+U single point, 14 runs (spin-polarised): from 6 s (14 atoms, 45 k-points, light settings) to 40 s (14 atoms, 192 k-points) on 16 vCPUs, summing to 3.2 min.", "r²SCAN+U relaxation, 3 runs (14 atoms, spin-polarised): from 5 s (30 k-points, 2 steps) to 14 s (45 k-points, 14 steps) on 16 vCPUs (AMD EPYC), summing to 29 s.", "r²SCAN+U single point with band energies, 2 runs (14 atoms, 192 k-points, spin-polarised): 18 s (bands at 180 k-points) and 18 s (bands at 83 k-points) on 16 vCPUs (AMD EPYC).", "Together these used 80 vCPU-minutes."]}}